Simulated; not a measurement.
{"formula": "PdSe", "space_group": "P4_2/mbc", "property": "point defect", "of": {"defect": "I on Se's site", "site": ["Se", "16i", 0.1103, 0.823, 0.2245]}, "method": {"name": "r²SCAN supercell at one k-point, searched from several starting structures in PBEsol, corrected for its size, and set against HSE06's band edges", "program": "VASP 6.6.1, with our DFT code for the band edges and the permittivity, and pydefect 0.10.1 for the correction", "known_error": "Twenty donors' levels were 0.15 eV from measured ones on average, but the seven deeper than 0.1 eV were 0.4 off and the worst 1.4; formation energies were 0.5 eV off for Schottky and Frenkel pairs, nearly all in halides, and a like calculation of neutral oxygen vacancies was 0.8 eV off."}, "notes": ["I₂ is taken as no richer than at 1000 K and 1 bar, and all else is at 0 K.", "Only the nearest neighbours are listed, so longer bonds may be left out."], "caution": "Some of these results are doubtful; see the notes after them.", "structure": {"cell": {"a": 11.688, "c": 7.057}, "sites": [["Pd", "8g", 0.1128, 0.6128, 0.25], ["Pd", "8h", 0.0448, 0.1303, 0], ["Pd", "8h", 0.2314, 0.3578, 0], ["Se", "8g", 0.4036, 0.9036, 0.25], ["Se", "16i", 0.1103, 0.823, 0.2245]], "relaxed_in": "r²SCAN", "starting_structure": "a measured one from the Crystallography Open Database"}, "values": {"host_band_gap_eV": 0.92, "stable_charges": [1, 0], "further_charges_may_be_stable": true, "transition_levels": [{"charges": "+1/0", "above_valence_band_eV": 0.91, "below_conduction_band_eV": 0.01, "kind": "shallow donor"}], "formation_energy_with_fermi_level_at_valence_band_top_eV": {"+1": 0.59, "0": 1.49}, "formation_energy_with_fermi_level_in_mid_gap_eV": 1.04, "growth_for_these_energies": {"favours_the_defect": "most", "chemical_potentials_from_elements_at_0_K_eV": {"I": -1.06, "Se": -0.61}, "in_equilibrium_with": ["I₂ gas at 1000 K and 1 bar", "solid Pd₁₇Se₁₅ from the Materials Project"]}}, "ground_state": {"method": "r²SCAN", "program": "our DFT code", "energy_above_hull_meV_per_atom": 0, "magnetic_order": "none"}, "notes_on_the_results": {"notes": ["Charges from +1 to −1 were calculated, in a supercell of 96 atoms whose images lie 13.7 Å apart. There, at one mean-value k-point, away from Γ, VASP relaxed eleven defect structures with PBEsol, and then, with r²SCAN, the best at each charge that the defect held. A relaxation stops, often at its first step in the second functional, once it is predicted to gain under 4 meV more in the first or 8 meV in the second, and that gain is counted. One that runs out of steps may have up to 50 meV left. The size correction (after Kumagai and Oba) uses a static permittivity of 20 to 21 by axis, from our DFT code's perturbation theory with r²SCAN. That functional gives this crystal a direct gap of only 0.50 eV, so the permittivity is a rough one, from a coarse k-mesh that avoids the points of high symmetry. Of two sites it is on the one that is lowest at a charge of +1, by 0.14 eV in PBEsol. Its other charges were started only there, and on another site its levels may differ.", "Aligned by the mean electrostatic potential, HSE06's valence-band top lies 0.42 eV below r²SCAN's, and its conduction-band bottom 0.14 eV above r²SCAN's, whose gap is 0.35 eV with the supercell's settings. Unless it is said below, a deep level stays put while those edges move, so its depth changes by that edge's shift.", "The level (+1/0) is shallow: no deeper state of its electron was found by a search that began in PBEsol, and a hydrogen-like model with a calculated band mass of 0.36 free-electron masses binds it by roughly 0.011 eV.", "At a charge of +1, it has 4 Pd at 2.60 Å, where Se had 4 Pd at 2.46 to 2.49 Å.", "This method can miss carriers that trap themselves on low-spin Co in its oxides, so it may miss one on Pd here, and a shallow level may in truth be deep. At a charge of −1 the extra electrons spread widely from each of the search's usual starting structures that settled in PBEsol, whose conduction band lies too low. So four distorted starting structures were relaxed again at a k-point where that band lies 0.17 eV higher. None gave a settled structure with those electrons localised in the gap. A DX centre isn't ruled out.", "Another form of this crystal is 1 meV per atom lower, so this one may be unstable to a distortion that this supercell can't hold.", "The remaining notes are on the crystal's structure and ground state.", "In r²SCAN, a gap as narrow as this crystal's is often half the real one, or less."]}, "run_times": {"this_property": ["Our DFT code, r²SCAN single point (48 atoms, 12 k-points): 3.4 min on 4 vCPUs (AMD EPYC 7R43).", "Our DFT code, HSE06 single point with band energies (48 atoms, 4 k-points, bands at 6 k-points): 9.0 min on 32 vCPUs (AMD EPYC).", "Our DFT code, HSE06 single point (48 atoms, 4 k-points): 3.1 min on 32 vCPUs (AMD EPYC).", "Our DFT code, r²SCAN single point with band energies (48 atoms, 36 k-points, bands at 4 k-points): 2.7 min on 4 vCPUs (Intel Xeon Platinum 8259CL).", "Our DFT code, r²SCAN DFPT permittivity and Born charges with their ground state (48 atoms, 8 k-points): 33 min on 16 vCPUs (AMD EPYC).", "Our DFT code, r²SCAN DFPT Γ-point phonons with their ground state (48 atoms, 8 k-points): 13 min on one H100 GPU.", "pydefect, finite-size charge corrections, 10 runs: 2 s each on 4 vCPUs (AMD EPYC), summing to 20 s.", "Its runs, timed or not, include those on the perfect crystal, and any on an element, but not those behind its hull of competing phases."]}}